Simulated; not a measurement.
{"material": "amorphous Hf₀.₈Mg₀.₂O₁.₃₁N₀.₃₃ on GaN", "family": "amorphous insulators on GaN and silicon carbide", "design": {"channel": "GaN", "host": "Hf", "guest": "Mg", "share": 0.2, "nitrogen": 0.2}, "what": "one cell of amorphous Hf₀.₈Mg₀.₂O₁.₃₁N₀.₃₃", "formula": "Hf32Mg8N14O51", "method": "Quenched from the melt with the learned potential PET-MAD, which also gave the vibrations, and relaxed with its cell in r²SCAN (our DFT code). The gap with vibrations is from one snapshot, so its difference from the gap at rest is noisy. A gap is at Γ. It passes over one filled level for every 20 anions, and up to as many empty ones that are spread over fewer than ten atoms. The optical permittivity is from r²SCAN in VASP.", "check_against_measurements": {"summary": "Barriers for holes were compared with 18 photoemission values from three groups, mostly of simple oxides on GaN. A change of insulator within one group's values was 0.63 eV off, against 1.03 eV for predicting no change, but among the metal oxides alone it was hardly better than predicting no change. Barriers for electrons failed the same check (1.6 eV off, no better than no change), and oxynitrides, the interface's own dipole and the other properties are unchecked.", "properties": {"barrier for holes": {"bar": "missed, with an error in a change of 0.63 eV, where 0.5 was allowed and predicting no change gives 1.03", "least_change_taken_as_resolved": "0.65 eV"}}, "failed": {"barrier for electrons": "an error in a change of 1.63 eV, against a bar of 0.50 and 1.60 for predicting no change"}}, "known_limit": "Against 12 measured cases on GaN and SiC, ten of this method's conduction edges were within about 0.8 eV, as often high as low. MgO's was about 3 eV too low, and that of an oxide of Al and Ti 1.5 eV too high. So a change in the barrier for electrons between insulators was no better than predicting none.", "caveats": ["By our own rule, a cell is partly crystallised if its cations' strongest Bragg peak is over half a perfect crystal's. Glassy ones have 0.15 to 0.4 of it, and some lie between.", "The hybrid's gaps of these glasses can miss those of real films by about 2 eV either way. Silica's is 9.9 eV against a measured 8.9 (Afanas'ev and Stesmans, 2000), and MgO's barriers on GaN are 2.3 eV for holes and 0.1 for electrons, against a measured 1.2 and 2.8 (Supardan and colleagues, 2019)."], "quench_ps": 13.8, "partly_crystallised": false, "density_g_cm3": 8.575, "optical_permittivity_zz": 4.506, "gap_ev": {"r2scan": 3.589, "hse06": 4.45, "dielectric_dependent_pbe0": 4.969, "dielectric_dependent_pbe0_with_vibrations": 4.902}, "cations": {"Hf": {"anions_around": 6.25, "median_bond_angstrom": 2.128}, "Mg": {"anions_around": 5.125, "median_bond_angstrom": 2.061}}, "largest_force_left_ev_angstrom": 0.035, "structure_from_learned_potential": {"lattice_angstrom": [[11.006, 0.0, 0.0], [0.0, 11.006, 0.0], [0.0, 0.0, 11.006]], "sites_fractional": [["Hf", 0.4455, 0.9132, 0.1711], ["O", 0.1383, 0.4573, 0.0987], ["O", 0.6251, 0.3711, 0.0209], ["Hf", 0.5355, 0.1353, 0.706], ["Mg", 0.4216, 0.3755, 0.8255], ["O", 0.2152, 0.9496, 0.8653], ["O", 0.1705, 0.8379, 0.5787], ["Mg", 0.2559, 0.8335, 0.9921], ["O", 0.6579, 0.0101, 0.7858], ["O", 0.8055, 0.8098, 0.2153], ["O", 0.8067, 0.5053, 0.1924], ["O", 0.4256, 0.1795, 0.8494], ["O", 0.9969, 0.9445, 0.4354], ["N", 0.0321, 0.4927, 0.881], ["Hf", 0.1472, 0.8491, 0.3798], ["Hf", 0.2657, 0.1968, 0.4478], ["Mg", 0.4401, 0.3927, 0.5351], ["O", 0.9193, 0.027, 0.1147], ["Hf", 0.9494, 0.5027, 0.0543], ["Hf", 0.0063, 0.1845, 0.1598], ["N", 0.9179, 0.2259, 0.8338], ["Hf", 0.5894, 0.6043, 0.6058], ["Hf", 0.7475, 0.3552, 0.5991], ["Mg", 0.8354, 0.0377, 0.8457], ["O", 0.0621, 0.4748, 0.4146], ["O", 0.0991, 0.1885, 0.5275], ["O", 0.4073, 0.5687, 0.4734], ["Hf", 0.6856, 0.401, 0.2999], ["N", 0.6099, 0.3519, 0.4657], ["N", 0.6159, 0.7249, 0.7569], ["O", 0.2449, 0.3905, 0.8491], ["O", 0.3472, 0.733, 0.1325], ["Hf", 0.4069, 0.9398, 0.481], ["Hf", 0.482, 0.7074, 0.8877], ["O", 0.5674, 0.7739, 0.239], ["Mg", 0.746, 0.0841, 0.1769], ["O", 0.1454, 0.6886, 0.9912], ["N", 0.4244, 0.1741, 0.5456], ["N", 0.1658, 0.2058, 0.053], ["Hf", 0.2734, 0.1036, 0.93], ["Hf", 0.0088, 0.1642, 0.6879], ["O", 0.2157, 0.6599, 0.3514], ["Hf", 0.2605, 0.3264, 0.1761], ["Hf", 0.9564, 0.5282, 0.7154], ["Hf", 0.0803, 0.3087, 0.9128], ["Mg", 0.5603, 0.2055, 0.0737], ["O", 0.0051, 0.6151, 0.204], ["Hf", 0.4217, 0.6538, 0.312], ["N", 0.5673, 0.5345, 0.239], ["O", 0.839, 0.4153, 0.4066], ["Hf", 0.9192, 0.5847, 0.3603], ["Hf", 0.2049, 0.5679, 0.8455], ["Hf", 0.932, 0.8446, 0.0997], ["Hf", 0.8478, 0.0408, 0.4729], ["O", 0.8589, 0.6753, 0.0325], ["O", 0.7196, 0.1427, 0.9859], ["O", 0.3334, 0.5069, 0.2066], ["O", 0.8054, 0.876, 0.942], ["O", 0.5773, 0.0272, 0.1184], ["N", 0.7572, 0.5379, 0.6343], ["O", 0.7874, 0.8635, 0.5386], ["O", 0.8057, 0.5004, 0.8838], ["O", 0.9603, 0.3738, 0.6224], ["N", 0.9289, 0.3178, 0.0626], ["O", 0.8576, 0.2042, 0.5485], ["N", 0.6556, 0.2792, 0.7451], ["O", 0.3489, 0.8311, 0.3404], ["O", 0.4084, 0.3096, 0.0695], ["Hf", 0.9832, 0.8332, 0.6091], ["N", 0.134, 0.5836, 0.6712], ["O", 0.9991, 0.7153, 0.4553], ["Mg", 0.6368, 0.9671, 0.961], ["Mg", 0.2764, 0.872, 0.721], ["O", 0.0954, 0.835, 0.1985], ["O", 0.6455, 0.0708, 0.5448], ["O", 0.1559, 0.1755, 0.7988], ["O", 0.316, 0.729, 0.8194], ["O", 0.3747, 0.2452, 0.3072], ["O", 0.4036, 0.5405, 0.9305], ["O", 0.4818, 0.4845, 0.6881], ["O", 0.4947, 0.0091, 0.3384], ["O", 0.6174, 0.6331, 0.0022], ["O", 0.9106, 0.7179, 0.7437], ["Hf", 0.4918, 0.4761, 0.0772], ["Hf", 0.5573, 0.1705, 0.4081], ["O", 0.1274, 0.2612, 0.2976], ["N", 0.5496, 0.7844, 0.5], ["O", 0.9071, 0.1759, 0.3221], ["N", 0.4446, 0.9467, 0.6666], ["Hf", 0.9895, 0.303, 0.4356], ["O", 0.4933, 0.8566, 0.9815], ["Hf", 0.7759, 0.6824, 0.8641], ["Hf", 0.7624, 0.3043, 0.9044], ["Hf", 0.688, 0.8262, 0.3808], ["Hf", 0.2061, 0.5451, 0.5058], ["N", 0.9386, 0.9964, 0.682], ["O", 0.6445, 0.2334, 0.2425], ["O", 0.7352, 0.0018, 0.3365], ["O", 0.2648, 0.3758, 0.5133], ["Hf", 0.7038, 0.656, 0.1638], ["O", 0.7452, 0.6517, 0.3713], ["O", 0.3133, 0.9928, 0.0807], ["Hf", 0.6199, 0.8849, 0.6525], ["Hf", 0.1866, 0.6301, 0.1608], ["O", 0.2435, 0.0125, 0.4211]]}, "structure_after_r2scan": {"lattice_angstrom": [[10.845, 0.077, 0.324], [0.077, 11.488, -0.021], [0.324, -0.021, 10.764]], "sites_fractional": [["Hf", 0.4441, 0.9176, 0.1742], ["O", 0.1634, 0.4351, 0.078], ["O", 0.6582, 0.3803, 0.081], ["Hf", 0.5139, 0.1171, 0.694], ["Mg", 0.4345, 0.3223, 0.848], ["O", 0.2003, 0.9087, 0.8871], ["O", 0.158, 0.8503, 0.5827], ["Mg", 0.2066, 0.8281, 0.0449], ["O", 0.6461, 0.0084, 0.7723], ["O", 0.7733, 0.8537, 0.1844], ["O", 0.8288, 0.5284, 0.1851], ["O", 0.4217, 0.1337, 0.8682], ["O", 0.9837, 0.9447, 0.4309], ["N", 0.0573, 0.4789, 0.8652], ["Hf", 0.1328, 0.8527, 0.3595], ["Hf", 0.2649, 0.1984, 0.427], ["Mg", 0.448, 0.3627, 0.572], ["O", 0.9299, 0.0489, 0.1245], ["Hf", 0.9798, 0.5362, 0.0381], ["Hf", 0.0127, 0.1933, 0.1744], ["N", 0.9294, 0.2348, 0.8303], ["Hf", 0.5036, 0.6161, 0.6484], ["Hf", 0.7137, 0.3582, 0.6059], ["Mg", 0.8125, 0.0671, 0.8288], ["O", 0.0648, 0.4801, 0.4206], ["O", 0.106, 0.2265, 0.5441], ["O", 0.4201, 0.5646, 0.4908], ["Hf", 0.694, 0.4014, 0.2844], ["N", 0.608, 0.3367, 0.4524], ["N", 0.5934, 0.737, 0.7757], ["O", 0.2612, 0.3581, 0.8445], ["O", 0.3505, 0.7371, 0.1104], ["Hf", 0.3751, 0.9537, 0.4879], ["Hf", 0.4635, 0.7174, 0.9323], ["O", 0.5652, 0.7802, 0.2341], ["Mg", 0.7477, 0.0749, 0.163], ["O", 0.1534, 0.654, 0.986], ["N", 0.4115, 0.144, 0.5277], ["N", 0.174, 0.1916, 0.0539], ["Hf", 0.2648, 0.0655, 0.9367], ["Hf", 0.0237, 0.1493, 0.6924], ["O", 0.2518, 0.6441, 0.3368], ["Hf", 0.28, 0.3094, 0.1557], ["Hf", 0.9951, 0.5383, 0.7077], ["Hf", 0.0978, 0.3006, 0.915], ["Mg", 0.5656, 0.2129, 0.089], ["O", 0.0474, 0.6022, 0.2027], ["Hf", 0.4479, 0.6805, 0.351], ["N", 0.5795, 0.5511, 0.2506], ["O", 0.8361, 0.431, 0.3953], ["Hf", 0.9297, 0.5893, 0.3481], ["Hf", 0.2468, 0.5351, 0.8305], ["Hf", 0.9138, 0.8741, 0.0711], ["Hf", 0.8422, 0.0615, 0.4858], ["O", 0.8765, 0.6965, 0.0273], ["O", 0.7138, 0.1615, 0.9749], ["O", 0.3524, 0.468, 0.2096], ["O", 0.8092, 0.9355, 0.9457], ["O", 0.5679, 0.0421, 0.1251], ["N", 0.671, 0.5316, 0.6711], ["O", 0.7677, 0.876, 0.536], ["O", 0.8187, 0.49, 0.8977], ["O", 0.9155, 0.4172, 0.6166], ["N", 0.9438, 0.3283, 0.0725], ["O", 0.8558, 0.2197, 0.574], ["N", 0.5765, 0.2856, 0.7154], ["O", 0.3339, 0.8413, 0.3379], ["O", 0.4367, 0.3204, 0.0349], ["Hf", 0.9687, 0.8414, 0.5968], ["N", 0.1692, 0.5746, 0.6556], ["O", 0.0114, 0.7236, 0.4397], ["Mg", 0.6251, 0.9887, 0.9545], ["Mg", 0.2656, 0.8409, 0.7295], ["O", 0.0789, 0.8475, 0.1832], ["O", 0.6514, 0.0907, 0.5465], ["O", 0.1611, 0.1453, 0.8064], ["O", 0.3541, 0.6966, 0.783], ["O", 0.3909, 0.2149, 0.2744], ["O", 0.3821, 0.553, 0.9746], ["O", 0.414, 0.4788, 0.7205], ["O", 0.5118, 0.9817, 0.3556], ["O", 0.6149, 0.6252, 0.9984], ["O", 0.8953, 0.6962, 0.7152], ["Hf", 0.5093, 0.4842, 0.0895], ["Hf", 0.5709, 0.1572, 0.3925], ["O", 0.138, 0.2737, 0.2959], ["N", 0.5344, 0.7742, 0.4959], ["O", 0.9206, 0.1851, 0.349], ["N", 0.4255, 0.9398, 0.6688], ["Hf", 0.9797, 0.3217, 0.4545], ["O", 0.504, 0.8715, 0.992], ["Hf", 0.7383, 0.6248, 0.8089], ["Hf", 0.8054, 0.3161, 0.955], ["Hf", 0.6809, 0.8555, 0.3695], ["Hf", 0.2295, 0.5263, 0.4828], ["N", 0.9258, 0.0038, 0.6709], ["O", 0.6689, 0.2263, 0.24], ["O", 0.738, 0.0255, 0.3393], ["O", 0.2937, 0.3658, 0.488], ["Hf", 0.7186, 0.6711, 0.1596], ["O", 0.7763, 0.6972, 0.3431], ["O", 0.2955, 0.9792, 0.1005], ["Hf", 0.6032, 0.8709, 0.6578], ["Hf", 0.2325, 0.5917, 0.1456], ["O", 0.2208, 0.0246, 0.4104]]}, "run_times": ["r²SCAN and HSE06 on the channel's crystal in our DFT code (4 atoms): 11 s on 16 vCPUs (Intel Xeon).", "melt, quench and vibrations of the glass with PET-MAD, 6 runs (105 atoms): 2,338 to 2,415 s each on 4 vCPUs (AMD EPYC).", "r²SCAN relaxation of the glass in our DFT code, 6 runs (105 atoms): 287 to 803 s each on 16 vCPUs (Intel Xeon).", "levels of the glass in our DFT code, once with HSE06 and twice with dielectric-dependent PBE0, 6 runs (105 atoms): 894 to 1,557 s each on 16 vCPUs (Intel Xeon).", "melt and quench of the insulator on the channel with PET-MAD, 10 runs (292 atoms): 609 to 1,694 s each on 16 vCPUs (AMD EPYC, Intel Xeon).", "r²SCAN relaxation of the stack in our DFT code, 10 runs (382 atoms): 491 to 1,454 s each on 16 vCPUs (Intel Xeon)."]}